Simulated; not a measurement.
{"formula": "PbAt2", "space_group": "R-3m", "property": "orbital make-up of the electronic states", "method": {"name": "r²SCAN+rVV10, with Löwdin's projections of the states", "program": "our DFT code", "known_error": "In our tests on 61 crystals, our DFT code and VASP agreed within 0.05 eV on a centre and 1 point on a share nine times in ten, but another choice of orbitals often changes a share by 10 to 60% of itself, and typically moves a centre by 0.1 eV, or by 0.3 for an early metal's d and 0.7 for a metal's p."}, "notes": ["Our DFT code projects the states on free atoms' orbitals, made orthogonal by Löwdin's method, and our own script averages over energy, so counts and shares are approximate.", "A shell's centre is the mean energy of the middle 80% of its filled states, over all its element's atoms, and its marks are the means around their 10% and 90% points. Its count includes its share of the bonds, so a formally empty shell has one too.", "Energies are from the valence-band top, and states are counted down to −17 eV. A shell may have gaps between its marks, so its centre is a mean and needn't be a level. Weight in a distant band can pull a mark far out, and the centre too.", "The shares of the highest filled and the lowest empty state are means over any states that are degenerate with them. Those within 0.3 eV can differ, since a flatter band nearby can outweigh that state.", "The rest of the states lies in shells that aren't named, such as most elements' outer s, or in no orbital, as between the atoms.", "These states are calculated without spin–orbit coupling, which would split At 6p and Pb 6p, and could mix or swap the make-up of the band edges.", "The remaining notes are on the crystal's structure and ground state.", "Nearly all the compounds of At from which the hull is built are copies of like elements' compounds, so a missing competing phase is likelier than usual.", "Spin–orbit coupling, left out unless a result names it, is strong in At. In our r²SCAN tests it raised four astatides' formation energies by 0.2 eV per At atom, lowered KAtF₄'s by as much, and narrowed the astatides' gaps by up to 0.9 eV.", "The ground state's two gaps alone don't show whether spin–orbit coupling has inverted the bands.", "Without spin–orbit coupling, the gap in r²SCAN+rVV10 of a compound of Pb, Bi or Po can be far wider than the real one, as it is in PbTe and Bi₂Te₃.", "With spin–orbit coupling a gap in r²SCAN+rVV10 is usually too narrow, unless the bands are inverted, so it needn't be nearer the real one than the gap without."], "structure": {"cell": {"a": 4.606, "c": 21.919}, "sites": [["Pb", "3a", 0, 0, 0], ["At", "6c", 0, 0, 0.2433]], "relaxed_in": "r²SCAN+rVV10", "starting_structure": "a guess, made by putting other elements into another crystal's structure, with its cell estimated from like compounds, by learned potentials and a fit to DFT's volumes"}, "values": {"filled_shells": {"Pb 6s": {"electrons_per_atom": 2.0, "centre_eV": -7.43, "lower_mark_eV": -7.9, "upper_mark_eV": -2.0}, "Pb 6p": {"electrons_per_atom": 1.7, "centre_eV": -2.8, "lower_mark_eV": -10.0, "upper_mark_eV": -1.5}, "At 6p": {"electrons_per_atom": 5.2, "centre_eV": -1.67, "lower_mark_eV": -3.2, "upper_mark_eV": -0.6}}, "shares_within_0.3_eV_of_the_valence_band_top_percent": {"At 6p": 85, "Pb 6s": 13, "Pb 6p": 1, "the rest": 1}, "shares_within_0.3_eV_of_the_conduction_band_bottom_percent": {"Pb 6p": 79, "At 6p": 9, "the rest": 12}, "shares_of_the_highest_filled_state_percent": {"At 6p": 83, "Pb 6s": 15, "the rest": 2}, "shares_of_the_lowest_empty_state_percent": {"Pb 6p": 84, "At 6p": 3, "the rest": 13}}, "ground_state": {"method": "r²SCAN+rVV10", "program": "our DFT code", "energy_above_hull_meV_per_atom": 0, "magnetic_order": "none"}, "run_times": {"this_property": ["Our DFT code, r²SCAN+rVV10 single point with density of states (3 atoms, 7×7×7 k-mesh, 14×14×14 k-mesh for the density of states): 6 s on 16 vCPUs (AMD EPYC)."]}}